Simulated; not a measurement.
{"formula": "NaNb6O15F", "space_group": "Amm2", "property": "surface energy and band edges", "of": {"face": "(0 1 0)", "termination": "Nb2O3, with O at 0.32 Å beneath it as cut"}, "method": {"name": "r²SCAN on a slab, with HSE06 for the band edges that are marked so", "program": "dft", "known_error": "In our tests on ten faces, ionisation energies were on average 0.4 eV off in HSE06 and 0.8 in r²SCAN, and up to 1.1 and 1.7 too low (MgO), and seven faces' affinities 0.3 and 0.4 eV off on average, and up to 0.9 and 1.2; the surface energy is untested."}, "notes": ["The band edges are the crystal's own, and leave out the face's states in the gap.", "The cut breaks 10.5 Nb–O (1.90 to 2.22 Å) bonds per nm², for the two new faces together.", "The slab is bare and stoichiometric. A learned potential (PET-OMat) chose its cut and starting positions, from which r²SCAN relaxed it, with its middle held. A reconstruction may have been missed.", "The remaining notes are on the crystal's structure and ground state.", "The gap in r²SCAN is typically 20 to 30% too narrow, by our tests."], "caution": "Some of these results are doubtful; see the notes after them.", "values": {"surface_energy_J_per_m2": 0.89, "ionisation_energy_eV": 8.0, "electron_affinity_eV": 5.92, "ionisation_energy_hse06_eV": 8.74, "electron_affinity_hse06_eV": 5.71, "gap_at_face_eV": 1.45, "filled_surface_states_above_valence_top_eV": 0.63, "tensile_surface_stress_averaged_over_directions_N_per_m": 3.6, "outer_atoms_move_out_from_slab_middle_A": {"O": {"least": -0.76, "greatest": 0.99}, "Nb": {"least": -0.48, "greatest": -0.2}}}, "structure": {"cell": {"a": 3.891, "b": 10.347, "c": 14.726}, "sites": [["Na", "2a", 0, 0, 0], ["Nb", "2b", 0.5, 0, 0.1862], ["Nb", "2b", 0.5, 0, 0.4052], ["Nb", "4e", 0.5, 0.1794, 0.8471], ["Nb", "4e", 0.5, 0.1836, 0.593], ["O", "2a", 0, 0, 0.1822], ["O", "2b", 0.5, 0, 0.5417], ["O", "2b", 0.5, 0, 0.8917], ["O", "4d", 0, 0.1759, 0.5888], ["O", "4d", 0, 0.1767, 0.8647], ["O", "4e", 0.5, 0.1187, 0.2954], ["O", "4e", 0.5, 0.1325, 0.0906], ["O", "4e", 0.5, 0.1497, 0.7214], ["O", "4e", 0.5, 0.187, 0.4485], ["F", "2a", 0, 0, 0.4048]], "relaxed_in": "r²SCAN", "starting_structure": "a calculated one from the Materials Project", "slab": {"atoms": 69, "thickness_A": 15.5, "surface_cell": {"a": 3.89, "b": 14.73, "gamma": 90.0}}}, "ground_state": {"method": "r²SCAN", "program": "dft", "energy_above_hull_meV_per_atom": 54, "magnetic_order": "none"}, "notes_on_the_results": {"notes": ["Relaxing moves O atoms by up to 2.5 Å, so the values are of a face that has rearranged, and may no longer end as it was cut.", "Relaxed in a learned potential, the crystal itself gains a little by distorting, which may have lowered this surface energy by up to 0.04 J/m².", "Another cut of this face, which the learned potential puts about as low or lower, wasn't calculated to the end or failed a check."]}, "run_times": {"this_property": ["The learned potential PET-OMat, first guess at the structure, which DFT may not use (23 atoms): 8 s on 4 vCPUs (AMD EPYC).", "The learned potential PET-OMat, screening and relaxations of candidate slabs, 5 runs (at most 128 atoms): from 2.0 min (1 face) to 12 min (12 faces) on 16 vCPUs, summing to 24 min.", "r²SCAN single point, 33 runs: from 14 s (46 atoms, 30 k-points) to 14 min (138 atoms, 42 k-points, cell with vacuum) on 16 vCPUs, summing to 2.0 h.", "r²SCAN single point, 8 runs: from 34 s (23 atoms, 48 k-points) to 66 s (46 atoms, 3×3×3 k-mesh) on 4 vCPUs (Intel Xeon), summing to 6.0 min.", "r²SCAN relaxation in a fixed cell, 4 runs (cell with vacuum): from 61 s (46 atoms, 10 k-points, 8 steps) to 3.6 min (115 atoms, 5 k-points, 12 steps) on 16 vCPUs (Intel Xeon), summing to 7.2 min.", "r²SCAN single point with band energies, 2 runs (12 k-points, bands at 21 k-points, cell with vacuum): 88 s (69 atoms) and 5.0 min (115 atoms) on 16 vCPUs (Intel Xeon).", "r²SCAN single point with band energies, 2 runs (23 atoms, bands at 1 k-point): 18 s (32 k-points) and 28 s (54 k-points) on 4 vCPUs (Intel Xeon).", "HSE06 single point with band energies (23 atoms, 54 k-points, bands at 2 k-points): 71 s on 16 vCPUs (Intel Xeon).", "HSE06 single point (46 atoms, 4 k-points, cell with vacuum): 91 s on 16 vCPUs (Intel Xeon).", "Together these used 43 vCPU-hours.", "These runs were for 11 cuts of its faces together."]}}